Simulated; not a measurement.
{"formula": "BaPt4Zn6", "space_group": "P-6m2", "property": "Bader charges", "method": {"name": "r²SCAN, with Bader's analysis of the density", "program": "our DFT code", "known_error": "In our tests on over 100 crystals, our DFT code's and VASP's mean charges of an element differed by 0.01 e in the median, and by about 0.3 e at most, in perchlorates, where our DFT code's match a calculation with all the electrons."}, "notes": ["Sites are numbered by element in the order of the structure's list, and are given only where an element's atoms differ by 0.05 e or more.", "A Bader charge is not an oxidation state: in a salt it's usually smaller, and in an alloy it also counts how the atoms share the space.", "Our own script averages the atoms' charges, and gives any maximum of the density on a bond between two like atoms of a non-metal or metalloid to those atoms.", "Electrons between the atoms, as in an electride, count as an atom's unless the density has a maximum there.", "The values leave out spin–orbit coupling."], "values": {"mean_charges_e": {"Ba": 1.29, "Pt": -1.03, "Zn": 0.48}, "charges_of_unlike_sites_e": {"Pt1": -1.2, "Pt2": -0.98, "Zn1": 0.52, "Zn2": 0.43}, "mean_basin_volumes_Å3": {"Ba": 23.4, "Pt": 22.6, "Zn": 13.1}}, "structure": {"cell": {"a": 7.361, "c": 4.102}, "sites": [["Ba", "1a", 0, 0, 0], ["Pt", "1c", "1/3", "2/3", 0], ["Pt", "3k", 0.7948, 0.2052, 0.5], ["Zn", "3j", 0.534, 0.466, 0], ["Zn", "3k", 0.2043, 0.7957, 0.5]], "relaxed_in": "r²SCAN", "starting_structure": "a calculated one from the Alexandria database"}, "ground_state": {"method": "r²SCAN", "program": "our DFT code", "energy_above_hull_meV_per_atom": 64, "magnetic_order": "none"}, "run_times": {"this_property": ["Our DFT code, r²SCAN single point with Bader charges (11 atoms, 588 k-points): 81 s on 4 vCPUs (Intel Xeon)."]}}